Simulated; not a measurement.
{"formula": "C7H13CoN12", "space_group": "P-1", "property": "relaxed structure and formation energy", "method": {"name": "r²SCAN+rVV10", "program": "dft", "known_error": "On molecular and organic crystals with hydrogen in our tests, none with a Hubbard U, it put 14 formation energies 0.1 eV per atom below their measured enthalpies, and made volumes 5% too small, on average. Its competing phases and elements may have used any of our builds. Put on one zero, their energies agreed within 0.13 meV per atom in nine of ten, but about one magnetic run in fifty ended in another state."}, "notes": ["The hull is built from a list of measured and predicted phases of these elements, in the same method. Most of those were relaxed by a learned potential and then loosely by DFT, which in a few left the potential's cell as it was.", "In our tests the cohesive energies of 22 transition metals missed by 0.4 eV per atom on average, and a compound carries its elements' errors in proportion.", "The formation energy leaves out zero-point energy, which matters with so much hydrogen, and in our tests those of compounds rich in N–H bonds lay 0.06 to 0.19 eV per atom below their measured enthalpies.", "The cohesive energy is relative to free atoms, and not to free molecules.", "An organic compound can lie far above the hull and still keep, since its bonds change only over high barriers.", "The groups are judged by their atoms' distances, and leave out bonds to metals.", "A label such as C1 counts that element's sites, in the structure's order.", "The formation energy is relative to ferromagnetic fcc Co (lower in r²SCAN+rVV10 than its usual form), graphite, N₂ molecules and H₂ molecules.", "Our list of phases has no other structure of this formula, so none was compared.", "r²SCAN makes azides too stable beside N₂. In our tests without dispersion, 11 metal azides all came out below their measured formation enthalpies (Gray and Waddington, 1956, Proc. R. Soc. Lond. A 235, 106), by 0.5 to 1.1 eV for each N₃ group. So an azide can seem stable though the real one would release energy by giving off N₂.", "In a crystal of molecules, the gap in r²SCAN+rVV10 was typically 35 to 45% narrower than by G₀W₀ in our tests."], "structure": {"cell": {"a": 6.165, "b": 6.771, "c": 14.953, "alpha": 83.98, "beta": 79.12, "gamma": 85.46}, "sites": [["Co", "2i", 0.22, 0.3544, 0.2238], ["C", "2i", 0.0107, 0.0324, 0.1803], ["C", "2i", 0.084, 0.2167, 0.5479], ["C", "2i", 0.121, 0.4104, 0.6684], ["C", "2i", 0.134, 0.7084, 0.444], ["C", "2i", 0.1676, 0.097, 0.0937], ["C", "2i", 0.2137, 0.2791, 0.6048], ["C", "2i", 0.2149, 0.5765, 0.3791], ["N", "2i", 0.048, 0.7892, 0.7685], ["N", "2i", 0.091, 0.5188, 0.3229], ["N", "2i", 0.102, 0.5599, 0.1428], ["N", "2i", 0.1781, 0.5828, 0.0632], ["N", "2i", 0.2439, 0.6133, 0.9856], ["N", "2i", 0.3135, 0.1387, 0.3094], ["N", "2i", 0.3452, 0.1942, 0.1233], ["N", "2i", 0.42, 0.8275, 0.6006], ["N", "2i", 0.4255, 0.2196, 0.8752], ["N", "2i", 0.4498, 0.16, 0.3538], ["N", "2i", 0.4657, 0.3698, 0.8338], ["N", "2i", 0.4955, 0.5274, 0.7903], ["H", "2i", 0.0937, 0.9207, 0.2223], ["H", "2i", 0.0851, 0.206, 0.0503], ["H", "2i", 0.1201, 0.8284, 0.7023], ["H", "2i", 0.1361, 0.0302, 0.8338], ["H", "2i", 0.1627, 0.6984, 0.797], ["H", "2i", 0.1526, 0.1125, 0.4983], ["H", "2i", 0.2171, 0.4584, 0.7147], ["H", "2i", 0.2414, 0.7491, 0.4878], ["H", "2i", 0.2358, 0.972, 0.0545], ["H", "2i", 0.3847, 0.2249, 0.6007], ["H", "2i", 0.3844, 0.5161, 0.3703], ["H", "2i", 0.4495, 0.0854, 0.1475], ["H", "2i", 0.4405, 0.2726, 0.07]], "relaxed_in": "r²SCAN+rVV10", "before_relaxation": {"source": "a measured one from the Crystallography Open Database", "space_group": "P-1", "cell": {"a": 6.261, "b": 6.854, "c": 15.006, "alpha": 84.6, "beta": 79.94, "gamma": 85.93}, "sites": [["Co", "2i", 0.218, 0.3605, 0.2222], ["C", "2i", 0.0089, 0.043, 0.1748], ["C", "2i", 0.0805, 0.218, 0.5476], ["C", "2i", 0.1142, 0.4012, 0.6708], ["C", "2i", 0.1348, 0.7098, 0.4452], ["C", "2i", 0.1682, 0.1046, 0.0909], ["C", "2i", 0.2057, 0.2745, 0.6066], ["C", "2i", 0.2139, 0.5804, 0.3793], ["N", "2i", 0.0482, 0.7802, 0.7737], ["N", "2i", 0.091, 0.5256, 0.3213], ["N", "2i", 0.1057, 0.5649, 0.1409], ["N", "2i", 0.1825, 0.5866, 0.0618], ["N", "2i", 0.2487, 0.6158, 0.9846], ["N", "2i", 0.3031, 0.1474, 0.3088], ["N", "2i", 0.3417, 0.1993, 0.1236], ["N", "2i", 0.4187, 0.8238, 0.6052], ["N", "2i", 0.4334, 0.2159, 0.8693], ["N", "2i", 0.4444, 0.1653, 0.3512], ["N", "2i", 0.4723, 0.3663, 0.8297], ["N", "2i", 0.4995, 0.5244, 0.7884], ["H", "2i", 0.0755, 0.9367, 0.2121], ["H", "2i", 0.0963, 0.1979, 0.0495], ["H", "2i", 0.107, 0.814, 0.7202], ["H", "2i", 0.1227, 0.005, 0.8422], ["H", "2i", 0.133, 0.703, 0.7997], ["H", "2i", 0.14, 0.1311, 0.5028], ["H", "2i", 0.2017, 0.4382, 0.7115], ["H", "2i", 0.2257, 0.7478, 0.4843], ["H", "2i", 0.2288, 0.989, 0.0581], ["H", "2i", 0.353, 0.227, 0.6031], ["H", "2i", 0.3599, 0.5287, 0.375], ["H", "2i", 0.421, 0.109, 0.145], ["H", "2i", 0.424, 0.26, 0.0816]]}}, "values": {"formation_energy_eV_per_atom": 0.039, "energy_above_hull_meV_per_atom": 262, "cohesive_energy_eV_per_atom": 4.41, "band_gap_eV": 2.22, "gap_is_direct": false, "least_direct_gap_eV": 2.25, "density_g_per_cm3": 1.77, "volume_Å3_per_atom": 9.22, "magnetic_order": "none", "covalent_groups_of_non_metals_per_formula_unit": {"C2H8N2": 1, "C5H5N": 1, "N3": 3}, "dimensions_of_bonding": 0, "is_polar": false, "nearest_neighbours_Å": {"N–H": 1.02, "C–H": 1.08, "N–N": 1.15, "C–N": 1.34, "Co–N": 1.94}, "neighbours": {"Co": "6 N (1 at 1.94, 2 at 1.95 and 3 at 1.96 Å) [CoN₆ octahedron, angles 85 to 94°]", "C1 and C5": "2 H at 1.09 Å (108 to 109° apart), 1 N at 1.48 Å and 1 C at 1.51 Å (N–C–C 106°)", "C2, C4 and C6": "1 H at 1.08 Å and 2 C at 1.38 to 1.39 Å (C–C–C 118 to 119°)", "C3 and C7": "1 H at 1.08 Å, 1 N at 1.34 Å and 1 C at 1.38 Å (N–C–C 122 to 123°)", "N1 and N7": "2 H at 1.02 Å (106 to 107° apart), 1 C at 1.48 Å and 1 Co at 1.95 to 1.96 Å (C–N–Co 109 to 110°)", "N2": "2 C at 1.34 Å (118° apart) and 1 Co at 1.96 Å", "N3, N6 and N12": "1 N at 1.19 to 1.20 Å and 1 Co at 1.94 to 1.96 Å (N–N–Co 120 to 122°)", "N4, N10 and N11": "2 N at 1.15 to 1.20 Å (176 to 177° apart)", "N5, N8 and N9": "1 N at 1.15 to 1.16 Å", "H1, H2, H4, H6, H7, H8, H9, H10 and H11": "1 C at 1.08 to 1.09 Å", "H3, H12 and H13": "1 N at 1.02 Å, facing 1 N at 2.14 to 2.18 Å (N–H···N 140 to 147°)", "H5": "1 N at 1.02 Å, facing 1 N at 2.27 Å (N–H···N 153°)"}, "lowest_mixture_of_other_formulas": [{"formula": "C3H6N6", "space_group": "P2_1/c", "share_of_atoms": 0.871, "formation_energy_eV_per_atom": -0.23}, {"formula": "NH3", "space_group": "P2_13", "share_of_atoms": 0.061, "formation_energy_eV_per_atom": -0.365, "structure_is_from": "the Materials Project"}, {"formula": "C", "share_of_atoms": 0.038}, {"formula": "Co", "share_of_atoms": 0.03}], "energy_above_that_mixture_meV_per_atom": 262}, "measured": ["Measured at 100 K: a = 6.261 Å, b = 6.854 Å, c = 15.006 Å, α = 84.60°, β = 79.94° and γ = 85.93° (Deblitz et al., Inorg. Chem. Front., 2014; COD 4348255). The relaxed volume is 3.5% smaller. In the measured cell, the relaxed fractional coordinates put every atom but H within 0.11 Å of its measured place, and every H within 0.28 Å. A measured place of H is often rough, above all where it was found with X-rays, which hardly see H and put it too near the atom that it is bonded to."], "notes_on_the_results": {"notes": ["DFT reaches this structure both by itself and after a learned potential has taken the relaxation's first steps. No distortion of lower symmetry was looked for, except any that an order of spins or orbitals brings, so the crystal may be unstable against one.", "The strongest bonds, judged by their lengths, form separate CoC₇N₁₂H₁₃ groups, and the shortest contact between those is N–H at 2.14 Å. Between atoms other than H it is N–N at 3.00 Å.", "No moments survive from a start with parallel spins.", "The band gap is indirect, from the zone-boundary point k = (0.5, 0, 0) to Γ. The least direct gap lies at the zone-boundary point k = (0.5, 0.5, 0.5). Here k is in the reciprocal axes of the conventional cell."]}, "run_times": {"relaxation_and_ground_state": ["The learned potential PET-OMat, first guess at the structure, which DFT may not use (66 atoms): 46 s on 4 vCPUs (AMD EPYC).", "r²SCAN+rVV10 single point, 4 runs (66 atoms, 16 k-points, spin-polarised): 31 to 44 s each on 16 vCPUs (Intel Xeon), summing to 2.4 min.", "r²SCAN+rVV10 relaxation, 5 runs (66 atoms): from 11 s (24 k-points, 2 steps) to 56 s (12 k-points, 11 steps) on 16 vCPUs, summing to 2.7 min.", "r²SCAN+rVV10 single point with band energies, 2 runs (66 atoms, 24 k-points): 50 s (bands at 104 k-points) and 55 s (bands at 66 k-points) on 16 vCPUs (Intel Xeon).", "Together these used 1.9 vCPU-hours."]}}